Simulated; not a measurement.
{"formula": "AlN", "space_group": "P6_3mc", "property": "a dopant's or impurity's charge states, levels and formation energy", "of": {"defect": "Sb on Al's site"}, "series": ["Guests on Al's site in AlN (P6_3mc)", "Sb on Al's site in different crystals"], "results": {"r²SCAN": {"method": {"name": "r²SCAN supercell at one k-point, searched from several starting structures in PBEsol, corrected for its size, and set against HSE06's band edges, with the energies of the states that are stable or nearly so from a larger supercell of 156 atoms", "program": "VASP 6.6.1 for the supercells and the alignment of the band edges, and our DFT code for the host's permittivities, gap in HSE06 and competing phases, with our own scripts for the search, the relaxations and the size correction", "known_error": "As it's run here, against 16 measured levels of s and p elements on a site (12 in Si or Ge), this method was 0.09 eV off on average, or 7% of the gap (34% at worst), where guessing mid-gap is 31% off. That passed our mark. It gave no value for 2 more. The tests of the method as it's run here weren't blind: the calculation, and our rules for which values count, were refined after results on those cases had been seen, though nothing was fitted to them. Formation energies were checked only for 8 interstitial 3d metals in Si, and were 0.43 eV (16%) from measured ones on average, and mostly too low.", "formation_energies": "They are VASP's, all lowered by 0.04 eV, which is our DFT code's difference from it on single points at a charge of +2, each with its own elements. That is because VASP's PAW files here are lighter."}, "values": {"host_band_gap_in_HSE06_eV": 5.6, "stable_charges": [2, 1, 0, -1, -2], "transition_levels": [{"charges": "+2/+1", "above_valence_band_eV": 3.17, "below_conduction_band_eV": 2.42}, {"charges": "+1/0", "above_valence_band_eV": 3.33, "below_conduction_band_eV": 2.26}, {"charges": "0/-1", "above_valence_band_eV": 4.81, "below_conduction_band_eV": 0.79}, {"charges": "-1/-2", "above_valence_band_eV": 4.98}], "formation_energy_with_fermi_level_at_valence_band_top_eV": {"+2": -1.28, "+1": 1.89, "0": 5.23, "-1": 10.03, "-2": 15.01, "-3": 20.73, "-4": 26.59}, "formation_energy_with_fermi_level_in_mid_gap_eV": 4.32, "growth_for_these_energies": {"favours_the_defect": "most", "chemical_potentials_from_elements_at_0_K_eV": {"Sb": 0.0, "Al": -2.23}, "in_equilibrium_with": ["N₂ gas at 1000 K and 1 bar", "elemental Sb"]}, "unpaired_electrons": {"+2": 0, "+1": 1, "0": 0, "-1": 1, "-2": 0}}, "bader_charges": {"method": "Bader's partition of r²SCAN's density in our DFT code, on VASP's structures and spins, in units of e. They are usually much smaller than formal charges.", "by_the_cell's_charge": {"+2": {"guest": 2.4, "atom_that_it_replaces": 2.5, "nearest_neighbours": [{"element": "N", "count": 4, "mean_charge": -2.11, "in_the_perfect_crystal": -2.5}]}, "+1": {"guest": 1.89, "atom_that_it_replaces": 2.5, "nearest_neighbours": [{"element": "N", "count": 4, "mean_charge": -2.16, "in_the_perfect_crystal": -2.5}]}, "0": {"guest": 1.5, "atom_that_it_replaces": 2.5, "nearest_neighbours": [{"element": "N", "count": 3, "mean_charge": -2.21, "in_the_perfect_crystal": -2.5}]}, "−1": {"guest": 0.93, "atom_that_it_replaces": 2.5, "nearest_neighbours": [{"element": "N", "count": 4, "mean_charge": -2.31, "in_the_perfect_crystal": -2.5}]}, "−2": {"guest": 0.33, "atom_that_it_replaces": 2.5, "nearest_neighbours": [{"element": "N", "count": 3, "mean_charge": -2.32, "in_the_perfect_crystal": -2.5}]}}}, "second_code": {"method": "Our DFT code repeated the stable states in r²SCAN as single points on VASP's structures and spins, with its own PAW files and its own energies of the elements. It then searched each for a lower electronic state, with the spin free and the atoms held. The structures, the band edges, any change in a larger supercell and any hydrogen-like estimate are taken from the first calculation, so those aren't checked.", "levels_above_valence_band": {"(+2/+1)": {"VASP_eV": 3.17, "dft_eV": 3.22, "difference_as_percent_of_the_gap": 0.8}, "(+1/0)": {"VASP_eV": 3.33, "dft_eV": 3.31, "difference_as_percent_of_the_gap": -0.4}, "(0/−1)": {"VASP_eV": 4.81, "dft_eV": 4.81, "difference_as_percent_of_the_gap": 0.1}, "(−1/−2)": {"VASP_eV": 4.98, "dft_eV": 4.95, "difference_as_percent_of_the_gap": -0.5}}, "formation_energy_from_the_elements_in_mid_gap": {"VASP_eV": 6.58, "dft_eV": 6.54, "difference_as_percent": -0.5}, "search_by_charge": {"+2": "It found no state more than 0.05 eV lower.", "+1": "It found no state more than 0.05 eV lower.", "0": "It found no state more than 0.05 eV lower.", "−1": "It found no state more than 0.05 eV lower.", "−2": "It found no state more than 0.05 eV lower."}}, "g0w0": {"method": "Our DFT code ran G₀W₀ from r²SCAN, without spin–orbit coupling, on the host's own cell, with a k-mesh of 5×5×3, and on the defect's closed shells, with the supercell's 64 sites and one k-point. A closed shell's quasiparticle gives the level with the atoms held, and our own code corrects that for the cell's size, taking its charge as a point. VASP's energy of the relaxation that follows is added where an electron leaves, and subtracted where one arrives. A level that takes several electrons at once is the mean of its steps. These levels weren't converged in the cell's size or checked against measurements, and a d or f level can depend strongly on the functional from which G₀W₀ starts.", "host's_gap_eV": 6.4, "levels": {"(+2/+1)": {"r²SCAN's_level_as_percent_of_HSE06's_gap": 57, "G₀W₀'s_level_above_its_valence_band_eV": 3.51, "as_percent_of_its_gap": 55, "steps": [{"from_charge": 2, "to_charge": 1, "G₀W₀'s_level_with_the_atoms_held_eV": 4.37, "r²SCAN's_relaxation_energy_eV": 0.91, "change_in_a_larger_supercell_eV": 0.04}]}, "(+1/0)": {"r²SCAN's_level_as_percent_of_HSE06's_gap": 60, "G₀W₀'s_level_above_its_valence_band_eV": 3.46, "as_percent_of_its_gap": 54, "steps": [{"from_charge": 0, "to_charge": 1, "G₀W₀'s_level_with_the_atoms_held_eV": 2.04, "r²SCAN's_relaxation_energy_eV": 1.28, "change_in_a_larger_supercell_eV": 0.14}]}, "(0/−1)": {"r²SCAN's_level_as_percent_of_HSE06's_gap": 86, "G₀W₀'s_level_above_its_valence_band_eV": 5.14, "as_percent_of_its_gap": 80, "steps": [{"from_charge": 0, "to_charge": -1, "G₀W₀'s_level_with_the_atoms_held_eV": 6.2, "r²SCAN's_relaxation_energy_eV": 1.02, "change_in_a_larger_supercell_eV": -0.04}]}, "(−1/−2)": {"r²SCAN's_level_as_percent_of_HSE06's_gap": 89, "G₀W₀'s_level_above_its_valence_band_eV": 5.21, "as_percent_of_its_gap": 81, "steps": [{"from_charge": -2, "to_charge": -1, "G₀W₀'s_level_with_the_atoms_held_eV": 4.24, "r²SCAN's_relaxation_energy_eV": 0.93, "change_in_a_larger_supercell_eV": 0.04}]}}}}, "HSE06": {"method": {"name": "HSE06 supercell at one k-point, with the atoms relaxed from where r²SCAN left them after a search in PBEsol, and corrected for its size, with r²SCAN's changes of energy in a larger supercell of 156 atoms", "program": "Our DFT code, after the semilocal runs in VASP 6.6.1, with our own scripts for the search, the relaxations and the size correction", "known_error": "As it's run here, against 18 measured levels of s and p elements on a site (13 in Si or Ge), this method was 0.08 eV off on average, or 9% of the gap (36% at worst), and mostly too high, where guessing mid-gap is 32% off. That passed our mark. The tests of the method as it's run here weren't blind: the calculation, and our rules for which values count, were refined after results on those cases had been seen, though nothing was fitted to them."}, "values": {"host_band_gap_eV": 5.6, "stable_charges": [2, 0, -1, -2], "further_charges_may_be_stable": true, "transition_levels": [{"charges": "+2/0", "above_valence_band_eV": 3.22, "below_conduction_band_eV": 2.38}, {"charges": "0/-1", "above_valence_band_eV": 4.76, "below_conduction_band_eV": 0.84}, {"charges": "-1/-2", "above_valence_band_eV": 4.8, "below_conduction_band_eV": 0.8}]}}, "DD-RSH-CAM": {"method": {"name": "DD-RSH-CAM supercell at one k-point, with the atoms relaxed from where r²SCAN left them after a search in PBEsol, and corrected for its size, with r²SCAN's changes of energy in a larger supercell of 156 atoms", "program": "Our DFT code, after the semilocal runs in VASP 6.6.1, with our own scripts for the search, the relaxations and the size correction", "known_error": "As it's run here, against 16 measured levels of s and p elements on a site (13 in Si or Ge), this method was 0.10 eV off on average, or 10% of the gap (42% at worst), and mostly too high, where guessing mid-gap is 31% off. That passed our mark. It gave no value for 2 more. The tests of the method as it's run here weren't blind: the calculation, and our rules for which values count, were refined after results on those cases had been seen, though nothing was fitted to them."}, "values": {"host_band_gap_eV": 6.4, "stable_charges": [2, 0, -1, -2, -4], "further_charges_may_be_stable": true, "transition_levels": [{"charges": "+2/0", "above_valence_band_eV": 3.89, "below_conduction_band_eV": 2.5}, {"charges": "0/-1", "above_valence_band_eV": 5.38, "below_conduction_band_eV": 1.02}, {"charges": "-1/-2", "above_valence_band_eV": 5.41, "below_conduction_band_eV": 0.99}, {"charges": "-2/-4", "above_valence_band_eV": 6.27, "below_conduction_band_eV": 0.12}]}}}, "formation_energy_from_the_elements_in_mid_gap": {"about": "The guest comes from its element at 0 K, and any atom that it replaces returns to its own, so no compound limits their chemical potentials. The Fermi level is in the middle of HSE06's gap, and each method has its own lowest charge there. The elements have r²SCAN's structures and magnetic orders in each method, but for weak moments and moves worth under 0.05 eV, and any change that r²SCAN found in a larger supercell is added in each. Unless it's noted otherwise, the r²SCAN and rev-vdW-DF2 values are VASP's, shifted by our DFT code's difference from it on single points in r²SCAN. The HSE06 value comes from the same code and supercells as its levels, with no dispersion forces. The rev-vdW-DF2 value comes from single points in VASP on r²SCAN's structures and spins, at each charge within 0.5 eV of the lowest in r²SCAN. HSE06's and rev-vdW-DF2's formation energies haven't been checked against measurements.", "r²SCAN": {"program": "VASP, shifted towards our DFT code", "charge": 2, "energy_eV": 6.54}, "HSE06": {"program": "our DFT code", "charge": 2, "energy_eV": 6.52, "by_charge_with_fermi_level_at_valence_band_top_eV": {"+2": 0.92, "0": 7.36, "−1": 12.12, "−2": 16.92}}, "rev-vdW-DF2": {"program": "VASP, shifted towards our DFT code", "charge": 2, "energy_eV": 6.63}, "agreement": {"on_the_sign": "they agree", "spread_eV": 0.11, "spread_as_percent_of_the_mean_size": 2}}, "explaining_quantities": {"about": "These are for the first supercell, and the charges that came out stable, except those whose energy is only an estimate. Each functional relaxes from the last one's structure, and stops once it's predicted to gain under 8 meV more (16 in r²SCAN, after its first step), so distances may be a few hundredths of an Å off its own minimum, or still the last one's. One k-point can split bonds that should be equal, by as much as 6% for a soft centre in a narrow gap, and so a splitting of that size doesn't show a real distortion. A guest's move off its site may be false too. Orbitals are Kohn–Sham ones at the supercell's one k-point, which misses the band edges, and count from that functional's own valence-band top with no correction for the cell's charge, so they aren't transition levels. The nearest atoms needn't all be bonded.", "host_band_edges_on_r²SCAN's_structure_with_the_mean_potentials_aligned": {"r²SCAN": {"valence_band_top_eV": 0.0, "conduction_band_bottom_eV": 4.91}, "HSE06": {"valence_band_top_eV": -0.65, "conduction_band_bottom_eV": 4.95}}, "host_static_permittivity_in_r²SCAN_principal_values": [7.8, 7.8, 9.2], "r²SCAN": {"moments_and_shares": "within VASP's atomic spheres", "nearest_atoms_of_the_replaced_atom_Å": {"N": [1.89, 1.89, 1.89, 1.9]}, "by_charge": {"+2": {"no_atom_moved_in_this_functional": true, "nearest_atoms_Å": {"N": [1.98, 1.99, 1.99, 2.0]}, "guest_off_its_site_Å": 0.02, "largest_move_of_a_host_atom_Å": 0.11, "the_cell's_moment_μB": 0, "highest_filled_orbital": {"eV": -0.31, "percent_on_the_guest": 0}, "lowest_empty_orbital": {"eV": 3.61, "percent_on_the_guest": 28}}, "+1": {"no_atom_moved_in_this_functional": true, "nearest_atoms_Å": {"N": [2.08, 2.08, 2.09, 2.14]}, "guest_off_its_site_Å": 0.03, "largest_move_of_a_host_atom_Å": 0.27, "the_cell's_moment_μB": 1, "moment_on_the_guest_μB": 0.15, "highest_filled_orbital": {"eV": 2.71, "percent_on_the_guest": 27}, "lowest_empty_orbital": {"eV": 3.6, "percent_on_the_guest": 27}}, "0": {"nearest_atoms_Å": {"N": [2.08, 2.08, 2.08, 2.68]}, "guest_off_its_site_Å": 0.04, "largest_move_of_a_host_atom_Å": 0.82, "the_cell's_moment_μB": 0, "highest_filled_orbital": {"eV": 1.91, "percent_on_the_guest": 25}, "lowest_empty_orbital": {"eV": 4.71, "percent_on_the_guest": 36}}, "-1": {"nearest_atoms_Å": {"N": [2.12, 2.12, 2.4, 2.56]}, "guest_off_its_site_Å": 0.26, "largest_move_of_a_host_atom_Å": 0.83, "the_cell's_moment_μB": 1, "moment_on_the_guest_μB": 0.2, "highest_filled_orbital": {"eV": 3.35, "percent_on_the_guest": 40}, "lowest_empty_orbital": {"eV": 4.43, "percent_on_the_guest": 41}}, "-2": {"nearest_atoms_Å": {"N": [2.16, 2.16, 2.49], "Al": [2.75]}, "guest_off_its_site_Å": 0.43, "largest_move_of_a_host_atom_Å": 0.84, "the_cell's_moment_μB": 0, "highest_filled_orbital": {"eV": 3.08, "percent_on_the_guest": 41}, "lowest_empty_orbital": {"eV": 4.65, "percent_on_the_guest": 33}}}}, "HSE06": {"moments_and_shares": "Hirshfeld's and Voronoi's, in our DFT code", "nearest_atoms_of_the_replaced_atom_Å": {"N": [1.89, 1.89, 1.89, 1.9]}, "by_charge": {"+2": {"nearest_atoms_Å": {"N": [1.96, 1.97, 1.97, 1.98]}, "guest_off_its_site_Å": 0.01, "largest_move_of_a_host_atom_Å": 0.09, "the_cell's_moment_μB": 0, "highest_filled_orbital": {"eV": -0.32, "percent_on_the_guest": 0}, "lowest_empty_orbital": {"eV": 4.75, "percent_on_the_guest": 25}}, "0": {"nearest_atoms_Å": {"N": [2.06, 2.06, 2.06, 2.7]}, "guest_off_its_site_Å": 0.05, "largest_move_of_a_host_atom_Å": 0.85, "the_cell's_moment_μB": 0, "highest_filled_orbital": {"eV": 1.98, "percent_on_the_guest": 24}, "lowest_empty_orbital": {"eV": 5.47, "percent_on_the_guest": 27}}, "-1": {"nearest_atoms_Å": {"N": [2.1, 2.1, 2.39, 2.57]}, "guest_off_its_site_Å": 0.25, "largest_move_of_a_host_atom_Å": 0.84, "the_cell's_moment_μB": 1, "moment_on_the_guest_μB": 0.35, "highest_filled_orbital": {"eV": 3.55, "percent_on_the_guest": 34}, "lowest_empty_orbital": {"eV": 5.08, "percent_on_the_guest": 32}}, "-2": {"nearest_atoms_Å": {"N": [2.14, 2.14, 2.51], "Al": [2.78]}, "guest_off_its_site_Å": 0.4, "largest_move_of_a_host_atom_Å": 0.84, "the_cell's_moment_μB": 0, "highest_filled_orbital": {"eV": 3.28, "percent_on_the_guest": 35}, "lowest_empty_orbital": {"eV": 5.41, "percent_on_the_guest": 26}}}}, "DD-RSH-CAM": {"moments_and_shares": "Hirshfeld's and Voronoi's, in our DFT code", "nearest_atoms_of_the_replaced_atom_Å": {"N": [1.89, 1.89, 1.89, 1.9]}, "by_charge": {"+2": {"nearest_atoms_Å": {"N": [1.96, 1.96, 1.96, 1.98]}, "guest_off_its_site_Å": 0.01, "largest_move_of_a_host_atom_Å": 0.09, "the_cell's_moment_μB": 0, "highest_filled_orbital": {"eV": -0.33, "percent_on_the_guest": 0}, "lowest_empty_orbital": {"eV": 5.87}}, "0": {"nearest_atoms_Å": {"N": [2.05, 2.05, 2.05, 2.71]}, "guest_off_its_site_Å": 0.04, "largest_move_of_a_host_atom_Å": 0.85, "the_cell's_moment_μB": 0, "highest_filled_orbital": {"eV": 2.13, "percent_on_the_guest": 26}, "lowest_empty_orbital": {"eV": 6.44, "percent_on_the_guest": 26}}, "-1": {"nearest_atoms_Å": {"N": [2.09, 2.09, 2.39, 2.61]}, "guest_off_its_site_Å": 0.25, "largest_move_of_a_host_atom_Å": 0.86, "the_cell's_moment_μB": 1, "moment_on_the_guest_μB": 0.35, "highest_filled_orbital": {"eV": 3.77, "percent_on_the_guest": 34}, "lowest_empty_orbital": {"eV": 6.13, "percent_on_the_guest": 31}}, "-2": {"nearest_atoms_Å": {"N": [2.13, 2.13, 2.53], "Al": [2.77]}, "guest_off_its_site_Å": 0.4, "largest_move_of_a_host_atom_Å": 0.85, "the_cell's_moment_μB": 0, "highest_filled_orbital": {"eV": 3.47, "percent_on_the_guest": 36}, "lowest_empty_orbital": {"eV": 6.41, "percent_on_the_guest": 26}}, "-4": {"nearest_atoms_Å": {"N": [2.32, 2.35, 2.81, 2.82], "Al": [2.6, 2.81, 2.82]}, "guest_off_its_site_Å": 0.53, "largest_move_of_a_host_atom_Å": 0.89, "the_cell's_moment_μB": 0, "highest_filled_orbital": {"eV": 3.66, "percent_on_the_guest": 32}, "lowest_empty_orbital": {"eV": 7.26, "percent_on_the_guest": 24}}}}}, "structure": {"host": {"relaxed_in": "r²SCAN", "relaxed_by": "our DFT code", "cell": {"a": 3.107, "c": 4.979}, "sites": [["Al", "2b", "1/3", "2/3", 0], ["N", "2b", "1/3", "2/3", 0.3816]], "starting_structure": "a measured one from the Crystallography Open Database"}, "defect_in_r²SCAN": {"supercell_vectors_Å": [[7.768, 2.691, -4.979], [-1.554, 8.072, -4.979], [7.768, 2.691, 4.979]], "the_16_nearest_atoms_from_the_guest_by_charge_Å": {"+2": [["N", -0.01, 1.89, -0.61], ["N", -1.64, -0.94, -0.61], ["N", 1.63, -0.95, -0.61], ["N", 0.0, 0.0, 2.0], ["N", -0.01, 0.0, -3.01], ["Al", 1.58, -0.91, -2.56], ["Al", -1.59, -0.91, -2.56], ["Al", -0.01, 1.83, -2.56], ["Al", 1.6, -0.93, 2.57], ["Al", -0.01, 1.85, 2.56], ["Al", -1.61, -0.92, 2.56], ["Al", 1.6, 2.74, 0.03], ["Al", 3.18, 0.02, 0.03], ["Al", -1.58, -2.76, 0.03], ["Al", -1.61, 2.74, 0.03], ["Al", -3.18, 0.02, 0.03]], "+1": [["N", -1.7, -0.97, -0.7], ["N", -0.01, 1.96, -0.7], ["N", 1.7, -0.98, -0.7], ["N", -0.01, 0.01, 2.14], ["N", -0.01, 0.01, -3.08], ["Al", 1.6, -0.92, 2.55], ["Al", -1.61, -0.92, 2.55], ["Al", -0.01, 1.85, 2.55], ["Al", -1.58, -2.74, -0.02], ["Al", 1.58, 2.74, -0.02], ["Al", 1.58, -2.74, -0.02], ["Al", 3.17, 0.01, -0.02], ["Al", -3.18, 0.01, -0.02], ["Al", 1.58, -0.91, -2.6], ["Al", -1.59, 2.75, -0.02], ["Al", -1.59, -0.91, -2.6]], "0": [["N", -1.67, -0.95, -0.79], ["N", -0.01, 1.92, -0.79], ["N", 1.67, -0.96, -0.79], ["N", 0.0, 0.0, 2.68], ["Al", -1.57, -2.69, -0.06], ["Al", 1.55, 2.71, -0.06], ["Al", 1.58, -2.72, -0.06], ["Al", 3.14, -0.01, -0.06], ["Al", -1.57, 2.72, -0.06], ["Al", -3.14, 0.0, -0.06], ["Al", 1.59, -0.92, 2.6], ["Al", -1.59, -0.91, 2.6], ["Al", -0.01, 1.84, 2.6], ["N", -0.01, 0.0, -3.21], ["Al", 1.56, -0.9, -2.69], ["Al", -1.57, -0.9, -2.69]], "-1": [["N", 1.53, -1.11, -0.95], ["N", -0.22, 1.88, -0.95], ["N", -1.92, -1.09, -0.96], ["N", -0.16, -0.09, 2.55], ["Al", 1.37, 2.57, -0.17], ["Al", 2.93, -0.09, -0.17], ["Al", 1.44, -1.0, 2.47], ["Al", -0.16, 1.75, 2.47], ["Al", 1.4, -2.81, -0.2], ["Al", -1.75, -1.0, 2.43], ["Al", -1.75, 2.63, -0.2], ["Al", -1.74, -2.76, -0.2], ["Al", 1.38, -1.0, -2.82], ["Al", -3.29, -0.11, -0.2], ["Al", -0.19, 1.72, -2.82], ["N", -0.18, -0.09, -3.35]], "-2": [["N", 1.44, -1.2, -1.07], ["N", -0.36, 1.85, -1.05], ["N", -0.27, -0.14, 2.47], ["Al", 1.23, 2.45, -0.23], ["Al", 2.76, -0.13, -0.24], ["N", -2.27, -1.27, -1.14], ["Al", 1.34, -1.04, 2.37], ["Al", -0.26, 1.7, 2.37], ["Al", 1.26, -2.86, -0.29], ["Al", -1.86, -1.04, 2.3], ["Al", -1.88, 2.56, -0.3], ["N", 1.26, 2.57, 1.69], ["N", 2.87, -0.15, 1.69], ["Al", 1.25, -1.06, -2.91], ["Al", -0.33, 1.65, -2.89], ["N", 2.81, 1.65, -0.89]]}}}, "notes": {"on all the methods": ["Charges from +2 to −4 were calculated, in a supercell of 64 atoms whose images lie 9.6 Å apart. There, at one mean-value k-point, away from Γ, VASP relaxed 89 defect structures with PBEsol, and then, with r²SCAN, the best at each charge that the defect held. A relaxation stops, often at its first step in the second functional, once it is predicted to gain under 4 meV more in the first or 8 meV in the second (16 after its first step), and that gain is counted. One that runs out of steps may have up to 50 meV left. The size correction (after Kumagai and Oba) uses a static permittivity of 7.8 to 9.2 by axis. Of the structures in PBEsol, 52 began from random distortions, at charges of +2, +1, 0, −1, −2, −3 and −4. Where PBEsol left other forms near the best there, the lowest few were relaxed in r²SCAN too. Last, ten in PBEsol began from the best structure of a nearby charge. That stage found no clearly lower state that is counted. Since the first supercell's size can decide between close structures, one more of them, at a charge of −2, was relaxed in r²SCAN in a larger one too. No clearly lower state came of that.", "Only the nearest neighbours are listed, so longer bonds may be left out.", "Every value leaves out spin–orbit coupling, which in r²SCAN hardly changes the host's gap.", "The host was relaxed with its symmetry kept. On a coarser k-mesh that both codes took, VASP's gap with the supercell's PAW files differs from our DFT code's in HSE06 by −0.013 eV (−0.2%), and in DD-RSH-CAM by −0.056 eV (−0.9%). The conduction-band bottom is set by our DFT code's gap, so depths below it from VASP's cells would change by as much against VASP's own.", "DD-RSH-CAM's share of exact exchange comes from the electronic permittivity in r²SCAN, and wasn't made self-consistent.", "The search can still miss a lower structure. In 91 settled defects of a random sample, twelve further random starting structures at each charge that they held lowered the least energy at some Fermi level by over 0.1 eV in 11, in r²SCAN's first supercell. The median of those falls was 0.4 eV (17% of the gap), and the largest 1.9 eV. Counting unstable charges too, 27 of 424 states fell by over 0.1 eV. This record's values include no such further random structures.", "To scale any error here, 0.1 eV is 1.8% of this crystal's gap in HSE06. The tests and other runs of ours that the methods' notes cite mostly used earlier builds of the programs."], "on r²SCAN": ["Aligned by the mean electrostatic potential, HSE06's valence-band top lies 0.65 eV below r²SCAN's, and its conduction-band bottom 0.04 eV above r²SCAN's, whose gap is 4.91 eV with the supercell's settings. Unless it is said below, a deep level stays put while those edges move, so its depth changes by that edge's shift.", "With r²SCAN, VASP also relaxed the states that are stable or nearly so in a larger supercell, of 156 atoms whose images lie 12.3 Å apart, and corrected them likewise. That changed their energies by −0.10 eV at +2, −0.06 eV at +1, +0.08 eV at 0, +0.05 eV at −1, +0.09 eV at −2, +0.16 eV at −3 and +0.18 eV at −4. The results include those changes, while the structures and the relaxation that follows a capture are the first cell's. Any other charge takes the change of the nearest one that was repeated. Counting from the valence-band top, the first cell alone gave (+2/+1) at 3.13 eV; (+1/0) at 3.19 eV; (0/−1) at 4.84 eV; (−1/−2) at 4.93 eV. A still larger cell might move (+1/0) and the formation energy by up to as much again, either way.", "At a charge of +2, it has 4 N at 1.99 Å, where Al had 4 N at 1.89 Å. At a charge of +1, with one unpaired electron and 90% of the atoms' spin on four N and one Sb, it has 4 N at 2.08 to 2.14 Å, where Al had 4 N at 1.89 Å. At a charge of 0, it has 3 N at 2.08 Å, where Al had 4 N at 1.89 Å (of which 1 N is now 2.68 Å away), and one N atom has moved 0.8 Å away from the defect's site. At a charge of −1, with one unpaired electron and 68% of the atoms' spin on one Sb and one N, it has 4 N at 2.12 to 2.56 Å, where Al had 4 N at 1.89 Å, and lies 0.3 Å off the site, and one N atom has moved 0.8 Å away from the defect's site. At a charge of −2, it has 3 N at 2.16 to 2.49 Å, where Al had 4 N at 1.89 Å (of which 1 N is now 2.84 Å away), and lies 0.4 Å off the site, and one N atom has moved 0.8 Å away from the defect's site.", "Of that relaxation, 0.17 eV is the correction for the cell's size, mostly for the ions' polarisation beyond it. The motion and its forces are only those within the cell. By the forces that set off that motion, the phonons' mean energy is 77 meV, and so the Huang–Rhys factor is 12. That makes the band 0.62 eV wide at half its height in the cold, and 0.65 eV at 300 K. The two states' parabolas cross 1.4 eV up, which is the classical barrier to capture without light. Any error in HSE06's gap passes into these energies. Stiff modes rule the phonons' mean energy, so the Huang–Rhys factor is a lower bound. In our tests of an earlier version of this method in GaN, emission peaks were 0.15 to 0.9 eV too low, or 4 to 26% of its gap.", "N₂ is taken as no richer than at 1000 K and 1 bar, and all else is at 0 K. With the Fermi level less than 0.64 eV above the valence-band top its energy is below zero, so it would form until it had pushed the Fermi level back.", "The size correction reaches 2.5 eV in the first supercell, so the energy at a charge of +2 and −4 is less sure. The charges +1 and −1 are stable by 0.09 eV at most, which is within this method's error, so they may not all be stable. HSE06 often makes so wide a gap too narrow, by a few tenths of an eV or, in the widest, by over 2 eV, so levels may lie further from one edge or both than is given, and one just inside the true gap may be missed. The edges' error also passes into the formation energies of charged states, and of those with a shallow or localised carrier.", "The chemical potentials rest on energies at 0 K in r²SCAN, by our DFT code, of the elements, the host and any competing phases, each relaxed within its symmetry and searched for lower magnetic states in small cells. Those phases were picked from lists of known and predicted crystals by earlier calculations and learned potentials' estimates, so one may have been missed. Unmeasured cells that seem to be only the host with a little of the guest weren't counted."], "on HSE06": ["Our DFT code then relaxed the perfect cell and seven of the defect's structures in HSE06, on the same lattice. The perfect cell's atoms hardly moved. The valence-band top and the gap of 5.60 eV are HSE06's by our DFT code for the crystal's own cell, whose atoms were relaxed likewise, but on a k-mesh and with its symmetry kept. That hardly changed the gap.", "At each structure's end our DFT code searched for a lower electronic state, with the net spin free. The atoms were held in that search, so it can miss a state that is lower only once they have moved. For the states that count it found none more than 0.03 eV lower.", "With r²SCAN, VASP also relaxed the states that are stable or nearly so in a larger supercell, of 156 atoms whose images lie 12.3 Å apart, and corrected them likewise. That changed their energies by −0.10 eV at +2, −0.06 eV at +1, +0.08 eV at 0, +0.05 eV at −1, +0.09 eV at −2, +0.16 eV at −3 and +0.18 eV at −4. HSE06 wasn't run in that cell, and its energies at those charges are given the same changes. A still larger cell might move a level by up to as much again, either way. Any other charge takes the change of the nearest one that was repeated.", "As the Fermi level rises through the gap, the defect's charge goes from +2 to 0, then −1, then −2. (+2/0) lies 3.22 eV above the valence-band top and 2.38 eV below the conduction-band bottom. It takes more than one electron at once, but there the charge +1 lies 0.07 eV higher, so near that a negative U isn't shown. (0/−1) lies 4.76 eV above the valence-band top and 0.84 eV below the conduction-band bottom. (−1/−2) lies 4.80 eV above the valence-band top and 0.80 eV below the conduction-band bottom.", "At a charge of +2, it has 4 N at 1.97 Å, where Al had 4 N at 1.89 Å. At a charge of 0, it has 3 N at 2.06 Å, where Al had 4 N at 1.89 Å (of which 1 N is now 2.70 Å away), and one N atom has moved 0.9 Å away from the defect's site. At a charge of −1, with one unpaired electron and 51% of the atoms' spin on one Sb and one N, it has 3 N at 2.10 to 2.39 Å, where Al had 4 N at 1.89 Å (of which 1 N is now 2.57 Å away), and lies 0.3 Å off the site, and one N atom has moved 0.8 Å away from the defect's site. At a charge of −2, it has 3 N at 2.14 to 2.51 Å, where Al had 4 N at 1.89 Å (of which 1 N is now 2.82 Å away), and lies 0.4 Å off the site, and one N atom has moved 0.8 Å away from the defect's site.", "The defect's own relaxation in HSE06 gained 0.02 eV at +2, 0.01 eV at +1, 0.02 eV at 0, 0.01 eV at −1, 0.01 eV at −2, 0.01 eV at −3 and 0.02 eV at −4.", "The following capture's numbers are only for information, and aren't settled, since one of its two states isn't counted as stable. At a charge of 0 the defect can capture a hole from the valence-band top, which frees 3.15 eV. Of that relaxation, 0.29 eV is the correction for the cell's size, mostly for the ions' polarisation beyond it. The motion and its forces are only those within the cell. By the forces that set off that motion, the phonons' mean energy is 57 meV, and so the Huang–Rhys factor is 23. That makes the band 0.65 eV wide at half its height in the cold, and 0.73 eV at 300 K. The two states' parabolas cross 0.62 eV up, which is the classical barrier to capture without light. Any error in HSE06's gap passes into these energies. This capture is at the level (+1/0), 3.15 eV above the valence-band top and 2.45 eV below the conduction-band bottom. That isn't among the levels above, since the state at a charge of +1 misses being stable by 0.07 eV where it comes nearest. In that state, with one unpaired electron and 80% of the atoms' spin on one Sb and four N, it has 4 N at 2.06 to 2.14 Å, where Al had 4 N at 1.89 Å.", "The charge −1 is stable by only 0.02 eV, which is within this method's error, so it may not be stable at all. HSE06 often makes so wide a gap too narrow, by a few tenths of an eV or, in the widest, by over 2 eV, so levels may lie further from one edge or both than is given, and one just inside the true gap may be missed."], "on DD-RSH-CAM": ["Our DFT code then relaxed the perfect cell and seven of the defect's structures in DD-RSH-CAM, on the same lattice. The perfect cell's atoms hardly moved. The valence-band top and the gap of 6.40 eV are DD-RSH-CAM's by our DFT code for the crystal's own cell, whose atoms were relaxed likewise, but on a k-mesh and with its symmetry kept. That hardly changed the gap. DD-RSH-CAM's share of exact exchange falls from 100% at short range to 24% at long range, which is the inverse of the crystal's electronic permittivity, and is half way between at 0.3 Å.", "At each structure's end our DFT code searched for a lower electronic state, with the net spin free. The atoms were held in that search, so it can miss a state that is lower only once they have moved. For the states that count it found none more than 0.03 eV lower.", "With r²SCAN, VASP also relaxed the states that are stable or nearly so in a larger supercell, of 156 atoms whose images lie 12.3 Å apart, and corrected them likewise. That changed their energies by −0.10 eV at +2, −0.06 eV at +1, +0.08 eV at 0, +0.05 eV at −1, +0.09 eV at −2, +0.16 eV at −3 and +0.18 eV at −4. DD-RSH-CAM wasn't run in that cell, and its energies at those charges are given the same changes. A still larger cell might move a level by up to as much again, either way. Any other charge takes the change of the nearest one that was repeated.", "As the Fermi level rises through the gap, the defect's charge goes from +2 to 0, then −1, then −2, then −4. (+2/0) lies 3.89 eV above the valence-band top and 2.50 eV below the conduction-band bottom. It takes more than one electron at once (negative U), and there the charge +1 lies 0.10 eV higher. (0/−1) lies 5.38 eV above the valence-band top and 1.02 eV below the conduction-band bottom. (−1/−2) lies 5.41 eV above the valence-band top and 0.99 eV below the conduction-band bottom. (−2/−4) lies 6.27 eV above the valence-band top and 0.12 eV below the conduction-band bottom. It takes more than one electron at once, but there the charge −3 lies 0.01 eV higher, so near that a negative U isn't shown.", "That puts (+2/+1) 2.42 eV, (+1/0) 2.26 eV, (0/−1) 0.79 eV and (−1/−2) 0.62 eV below HSE06's conduction-band bottom.", "At a charge of +2, it has 4 N at 1.97 Å, where Al had 4 N at 1.89 Å. At a charge of 0, it has 3 N at 2.05 Å, where Al had 4 N at 1.89 Å (of which 1 N is now 2.71 Å away), and one N atom has moved 0.9 Å away from the defect's site. At a charge of −1, with one unpaired electron and 53% of the atoms' spin on one Sb and one N, it has 3 N at 2.09 to 2.39 Å, where Al had 4 N at 1.89 Å (of which 1 N is now 2.61 Å away), and one N atom has moved 0.9 Å away from the defect's site. At a charge of −2, it has 3 N at 2.13 to 2.53 Å, where Al had 4 N at 1.89 Å (of which 1 N is now 2.84 Å away), and lies 0.4 Å off the site, and one N atom has moved 0.8 Å away from the defect's site. At a charge of −4, it has 4 N at 2.32 to 2.82 Å and 3 Al at 2.60 to 2.82 Å, where Al had 4 N at 1.89 Å, and lies 0.5 Å off the site, and one N atom has moved 0.9 Å away from the defect's site.", "The defect's own relaxation in DD-RSH-CAM gained 0.03 eV at +2, 0.01 eV at +1, 0.03 eV at 0, 0.02 eV at −1, 0.02 eV at −2, 0.02 eV at −3 and 0.03 eV at −4.", "The following capture's numbers are only for information, and aren't settled, since one of its two states isn't counted as stable. At a charge of 0 the defect can capture a hole from the valence-band top, which frees 3.79 eV. Of that relaxation, 0.29 eV is the correction for the cell's size, mostly for the ions' polarisation beyond it. The motion and its forces are only those within the cell. By the forces that set off that motion, the phonons' mean energy is 59 meV, and so the Huang–Rhys factor is 23. That makes the band 0.66 eV wide at half its height in the cold, and 0.73 eV at 300 K. The two states' parabolas cross 1.1 eV up, which is the classical barrier to capture without light. Any error in DD-RSH-CAM's gap passes into these energies. This capture is at the level (+1/0), 3.79 eV above the valence-band top and 2.61 eV below the conduction-band bottom. That isn't among the levels above, since the state at a charge of +1 misses being stable by 0.10 eV where it comes nearest. In that state, with one unpaired electron and 80% of the atoms' spin on four N and one Sb, it has 4 N at 2.05 to 2.14 Å, where Al had 4 N at 1.89 Å.", "That near the conduction-band bottom, and at so high a charge, (−2/−4) may not lie in the gap at all, given the error of the correction for the cell's size.", "The charge −1 is stable by only 0.02 eV, which is within this method's error, so it may not be stable at all."]}, "run_times": ["HSE06 single point, with a search for lower states, in our DFT code, 2 runs (64 atoms): 76 to 217 s each on 8 vCPUs (AMD EPYC, Intel Xeon).", "HSE06 relaxation, with a search for lower states, in our DFT code, 6 runs (64 atoms): 37 to 1,360 s each on 8 vCPUs (AMD EPYC, Intel Xeon).", "HSE06 band edges of the host in our DFT code, 2 runs (4 atoms): 5 to 7 s each on 16 vCPUs (AMD EPYC, Intel Xeon).", "HSE06 relaxation of the host's own cell in our DFT code (4 atoms): 16 s on 8 vCPUs (Intel Xeon).", "HSE06 relaxation, with a search for lower states, in our DFT code, 2 runs (64 atoms): 16 to 18 s each on one H200.", "DD-RSH-CAM single point, with a search for lower states, in our DFT code, 2 runs (64 atoms): 127 to 165 s each on 8 vCPUs (AMD EPYC).", "DD-RSH-CAM relaxation, with a search for lower states, in our DFT code, 6 runs (64 atoms): 60 to 1,409 s each on 8 vCPUs (AMD EPYC, Intel Xeon).", "DD-RSH-CAM band edges of the host in our DFT code (4 atoms): 6 s on 16 vCPUs (AMD EPYC).", "DD-RSH-CAM relaxation of the host's own cell in our DFT code (4 atoms): 20 s on 8 vCPUs (Intel Xeon).", "DD-RSH-CAM relaxation, with a search for lower states, in our DFT code, 2 runs (64 atoms): 20 to 22 s each on one H200.", "HSE06 single point of a reference in our DFT code, 2 runs (1 to 2 atoms): 12 to 39 s each on 8 vCPUs (AMD EPYC).", "r²SCAN single point, with a search for lower states, in our DFT code, 6 runs (64 atoms): 32 to 108 s each on 8 vCPUs (AMD EPYC, Intel Xeon).", "r²SCAN single point of a reference in our DFT code, 2 runs (1 to 2 atoms): 3 to 6 s each on 8 vCPUs (AMD EPYC).", "G₀W₀ of the host in our DFT code (4 atoms): 4 s on 16 vCPUs (AMD EPYC).", "G₀W₀ of a doped supercell in our DFT code, 3 runs (64 atoms): 17 to 51 s each on 16 vCPUs (AMD EPYC)."]}